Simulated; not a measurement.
{"series": "Br, at the dangling bond that H114 leaves in a stack of HfO₂/SiO₂ on Si(001), and in stacks of the same bonding, by the channel's share of Ge", "what_changes": "the channel's share of Ge", "about": "These values are gathered from the members' own records, and the series may have further members that aren't given here. A pair of members is compared in the methods that have both. The methods disagree on it if two put it in opposite orders, each by more than any stated margin, and it's otherwise too close to tell if one is within that margin. Signs are counted likewise. A percentage is null where the mean size is within the margin. Agreement between methods doesn't show that they're right.", "quantities": [{"quantity": "the binding energy against the free atoms or radicals, in eV, with the Fermi level at mid-gap in the material that each member names", "methods_and_checks": [{"for": ["0%: a dangling bond on Si, backed by two Si and one O, with Si"], "about": "Plane-wave PAW DFT, with waves that fade out about a cutoff of 510 eV and end at 561, the one k-point (¼, ¼, ¼) and 0.01 eV of Gaussian smearing. The meta-GGA r²SCAN and the screened hybrid HSE06 each relaxed all the atoms, at a fixed lattice. The learned potential PET-MAD proposed the forms. Each defect is in its lowest held charge, and a group such as OH is whole unless a note says otherwise. A layer's band edges are calculated apart, in the same functional on a k-mesh, and lined up by the potential at its inner atoms. They are the bulk material's, and lack a thin layer's confinement, though a monolayer's are those of the lone sheet. A crystal's have r²SCAN's shift from spin–orbit coupling, which nothing else has, and a glass's lie in the tails of its bands. Against 10 measured activation energies of H₂'s reaction with dangling bonds and of the H's loss, with zero-point terms, HSE06 was 0.35 eV off on average (16% of their size). That missed our marks, but beat predicting no change between like cases. The others' mean misses were: HISS 0.36 eV (17%), r²SCAN 0.39 eV (18%). At the Si and Ge of a channel, its barriers counted from H₂ in the gas were on average 0.33 eV too low (21%), and its energies to free an H atom 0.48 eV too high (18%). Some of the measured barriers count from H₂ dissolved in the oxide, which could move that first error by 0.1 eV (6%) either way. Those are all in Si, SiGe, SiC or SiO₂, and no other material's, passivant's or step's energy was checked. r²SCAN's anharmonic X–H stretches were on average 2.6% from 12 measured ones, some of them on free surfaces. That failed our check, as it did no better between like cases than predicting no change. Against 10 measured levels of dangling bonds at Si and SiC under SiO₂, HSE06 was 0.58 eV off on average (28% of the gap). That failed our check, as it did no better between like cases than predicting no change. On Si its +1/0 levels were on average 0.31 eV too low (28%), and its 0/−1 levels 0.13 eV too high (12%). On SiC those of a C adatom over a second-layer C, which may not be the measured centre, were 2.01 eV too high (62%). Against 46 measured levels of main-group defects in bulk crystals, placed in the middle of such stacks' channels, HSE06 gave a value for 43, and was 0.13 eV off on average (7% of the gap). That missed our marks, but beat predicting no change between like cases. Against 24 measured levels of transition metals placed likewise, HSE06 was 0.18 eV off on average (13% of the gap). That passed our check. Against 9 measured levels in insulators, which are less surely assigned, HSE06 gave a value for 7, and was 0.54 eV off on average (8% of the insulator's calculated gap), mostly too low. That missed our marks, but beat predicting no change between like cases. Against 36 measured valence offsets at insulators, HSE06 was 0.73 eV off on average (36% of their size), mostly too low. That missed our marks, but beat predicting no change between like cases. HSE06's isotropic hyperfine couplings were a median of 22% from 9 measured ones. That missed our marks, but beat predicting no change between like cases. For HfO₂/SiO₂ on Si(001), the HSE06 barrier for holes from Si into amorphous SiO₂, as a mean over its interfaces, is 0.61 eV (14%) under the median of 4 laboratories' measurements. For HfO₂/SiO₂ on Si(001), the HSE06 barrier for holes from amorphous HfO₂ into amorphous SiO₂, as a mean over its interfaces, is 0.54 eV (53%) under the median of 2 laboratories' measurements. For HfO₂/SiO₂ on Si(001), the HSE06 barrier for electrons from the valence edge of Si into amorphous SiO₂, as a mean over its interfaces, is 0.63 eV (15%) under the median of 2 laboratories' measurements. "}, {"for": ["25%: a dangling bond on Si, backed by two Ge and one O, with Si₀.₇₅Ge₀.₂₅"], "about": "Plane-wave PAW DFT, with waves that fade out about a cutoff of 510 eV and end at 561, the one k-point (¼, ¼, ¼) and 0.01 eV of Gaussian smearing. The meta-GGA r²SCAN and the screened hybrid HSE06 each relaxed all the atoms, at a fixed lattice. The learned potential PET-MAD proposed the forms. Each defect is in its lowest held charge, and a group such as OH is whole unless a note says otherwise. A layer's band edges are calculated apart, in the same functional on a k-mesh, and lined up by the potential at its inner atoms. They are the bulk material's, and lack a thin layer's confinement, though a monolayer's are those of the lone sheet. A crystal's have r²SCAN's shift from spin–orbit coupling, which nothing else has, and a glass's lie in the tails of its bands. Against 10 measured activation energies of H₂'s reaction with dangling bonds and of the H's loss, with zero-point terms, HSE06 was 0.35 eV off on average (16% of their size). That missed our marks, but beat predicting no change between like cases. The others' mean misses were: HISS 0.36 eV (17%), r²SCAN 0.39 eV (18%). At the Si and Ge of a channel, its barriers counted from H₂ in the gas were on average 0.33 eV too low (21%), and its energies to free an H atom 0.48 eV too high (18%). Some of the measured barriers count from H₂ dissolved in the oxide, which could move that first error by 0.1 eV (6%) either way. Those are all in Si, SiGe, SiC or SiO₂, and no other material's, passivant's or step's energy was checked. r²SCAN's anharmonic X–H stretches were on average 2.6% from 12 measured ones, some of them on free surfaces. That failed our check, as it did no better between like cases than predicting no change. Against 10 measured levels of dangling bonds at Si and SiC under SiO₂, HSE06 was 0.58 eV off on average (28% of the gap). That failed our check, as it did no better between like cases than predicting no change. On Si its +1/0 levels were on average 0.31 eV too low (28%), and its 0/−1 levels 0.13 eV too high (12%). On SiC those of a C adatom over a second-layer C, which may not be the measured centre, were 2.01 eV too high (62%). Against 46 measured levels of main-group defects in bulk crystals, placed in the middle of such stacks' channels, HSE06 gave a value for 43, and was 0.13 eV off on average (7% of the gap). That missed our marks, but beat predicting no change between like cases. Against 24 measured levels of transition metals placed likewise, HSE06 was 0.18 eV off on average (13% of the gap). That passed our check. Against 9 measured levels in insulators, which are less surely assigned, HSE06 gave a value for 7, and was 0.54 eV off on average (8% of the insulator's calculated gap), mostly too low. That missed our marks, but beat predicting no change between like cases. Against 36 measured valence offsets at insulators, HSE06 was 0.73 eV off on average (36% of their size), mostly too low. That missed our marks, but beat predicting no change between like cases. HSE06's isotropic hyperfine couplings were a median of 22% from 9 measured ones. That missed our marks, but beat predicting no change between like cases. For HfO₂/SiO₂ on Si₀.₇₅Ge₀.₂₅(001), the HSE06 barrier for holes from amorphous HfO₂ into amorphous SiO₂, as a mean over its interfaces, is 0.54 eV (53%) under the median of 2 laboratories' measurements. "}], "members": [{"member": "0%: a dangling bond on Si, backed by two Si and one O, with Si", "note": "The stack was built round an H atom at this site, so a larger passivant may have less room than one that was there as the insulator grew.", "HSE06": 3.66, "HISS": 3.73, "r²SCAN": 3.84}, {"member": "25%: a dangling bond on Si, backed by two Ge and one O, with Si₀.₇₅Ge₀.₂₅", "note": "The stack was built round an H atom at this site, so a larger passivant may have less room than one that was there as the insulator grew.", "HSE06": 3.67, "HISS": 3.74, "r²SCAN": 3.86}], "agreement": {"margin": 0.05, "all methods": {"on_each_member's_sign": {"agree": 2, "disagree": 0}, "on_each_pair's_order": {"agree": 0, "disagree": 0, "too_close_to_tell": 1}}, "HISS against HSE06": {"on_each_member's_sign": {"agree": 2, "disagree": 0}, "on_each_pair's_order": {"agree": 0, "disagree": 0, "too_close_to_tell": 1}, "mean_difference": 0.07, "mean_absolute_difference_as_percent_of_the_mean_size": 1.9, "mean_absolute_difference_in_changes_between_members_as_percent_of_their_mean_size": null}, "r²SCAN against HSE06": {"on_each_member's_sign": {"agree": 2, "disagree": 0}, "on_each_pair's_order": {"agree": 0, "disagree": 0, "too_close_to_tell": 1}, "mean_difference": 0.185, "mean_absolute_difference_as_percent_of_the_mean_size": 5.0, "mean_absolute_difference_in_changes_between_members_as_percent_of_their_mean_size": null}}}, {"quantity": "the energy that passivation takes up, in eV, with atoms exchanged with their elements and the Fermi level at mid-gap in the material that each member names", "methods_and_checks": [{"for": ["0%: a dangling bond on Si, backed by two Si and one O, with Si"], "about": "Plane-wave PAW DFT, with waves that fade out about a cutoff of 510 eV and end at 561, the one k-point (¼, ¼, ¼) and 0.01 eV of Gaussian smearing. The meta-GGA r²SCAN and the screened hybrid HSE06 each relaxed all the atoms, at a fixed lattice. The learned potential PET-MAD proposed the forms. Each defect is in its lowest held charge, and a group such as OH is whole unless a note says otherwise. A layer's band edges are calculated apart, in the same functional on a k-mesh, and lined up by the potential at its inner atoms. They are the bulk material's, and lack a thin layer's confinement, though a monolayer's are those of the lone sheet. A crystal's have r²SCAN's shift from spin–orbit coupling, which nothing else has, and a glass's lie in the tails of its bands. Against 10 measured activation energies of H₂'s reaction with dangling bonds and of the H's loss, with zero-point terms, HSE06 was 0.35 eV off on average (16% of their size). That missed our marks, but beat predicting no change between like cases. The others' mean misses were: HISS 0.36 eV (17%), r²SCAN 0.39 eV (18%). At the Si and Ge of a channel, its barriers counted from H₂ in the gas were on average 0.33 eV too low (21%), and its energies to free an H atom 0.48 eV too high (18%). Some of the measured barriers count from H₂ dissolved in the oxide, which could move that first error by 0.1 eV (6%) either way. Those are all in Si, SiGe, SiC or SiO₂, and no other material's, passivant's or step's energy was checked. r²SCAN's anharmonic X–H stretches were on average 2.6% from 12 measured ones, some of them on free surfaces. That failed our check, as it did no better between like cases than predicting no change. Against 10 measured levels of dangling bonds at Si and SiC under SiO₂, HSE06 was 0.58 eV off on average (28% of the gap). That failed our check, as it did no better between like cases than predicting no change. On Si its +1/0 levels were on average 0.31 eV too low (28%), and its 0/−1 levels 0.13 eV too high (12%). On SiC those of a C adatom over a second-layer C, which may not be the measured centre, were 2.01 eV too high (62%). Against 46 measured levels of main-group defects in bulk crystals, placed in the middle of such stacks' channels, HSE06 gave a value for 43, and was 0.13 eV off on average (7% of the gap). That missed our marks, but beat predicting no change between like cases. Against 24 measured levels of transition metals placed likewise, HSE06 was 0.18 eV off on average (13% of the gap). That passed our check. Against 9 measured levels in insulators, which are less surely assigned, HSE06 gave a value for 7, and was 0.54 eV off on average (8% of the insulator's calculated gap), mostly too low. That missed our marks, but beat predicting no change between like cases. Against 36 measured valence offsets at insulators, HSE06 was 0.73 eV off on average (36% of their size), mostly too low. That missed our marks, but beat predicting no change between like cases. HSE06's isotropic hyperfine couplings were a median of 22% from 9 measured ones. That missed our marks, but beat predicting no change between like cases. For HfO₂/SiO₂ on Si(001), the HSE06 barrier for holes from Si into amorphous SiO₂, as a mean over its interfaces, is 0.61 eV (14%) under the median of 4 laboratories' measurements. For HfO₂/SiO₂ on Si(001), the HSE06 barrier for holes from amorphous HfO₂ into amorphous SiO₂, as a mean over its interfaces, is 0.54 eV (53%) under the median of 2 laboratories' measurements. For HfO₂/SiO₂ on Si(001), the HSE06 barrier for electrons from the valence edge of Si into amorphous SiO₂, as a mean over its interfaces, is 0.63 eV (15%) under the median of 2 laboratories' measurements. "}, {"for": ["25%: a dangling bond on Si, backed by two Ge and one O, with Si₀.₇₅Ge₀.₂₅"], "about": "Plane-wave PAW DFT, with waves that fade out about a cutoff of 510 eV and end at 561, the one k-point (¼, ¼, ¼) and 0.01 eV of Gaussian smearing. The meta-GGA r²SCAN and the screened hybrid HSE06 each relaxed all the atoms, at a fixed lattice. The learned potential PET-MAD proposed the forms. Each defect is in its lowest held charge, and a group such as OH is whole unless a note says otherwise. A layer's band edges are calculated apart, in the same functional on a k-mesh, and lined up by the potential at its inner atoms. They are the bulk material's, and lack a thin layer's confinement, though a monolayer's are those of the lone sheet. A crystal's have r²SCAN's shift from spin–orbit coupling, which nothing else has, and a glass's lie in the tails of its bands. Against 10 measured activation energies of H₂'s reaction with dangling bonds and of the H's loss, with zero-point terms, HSE06 was 0.35 eV off on average (16% of their size). That missed our marks, but beat predicting no change between like cases. The others' mean misses were: HISS 0.36 eV (17%), r²SCAN 0.39 eV (18%). At the Si and Ge of a channel, its barriers counted from H₂ in the gas were on average 0.33 eV too low (21%), and its energies to free an H atom 0.48 eV too high (18%). Some of the measured barriers count from H₂ dissolved in the oxide, which could move that first error by 0.1 eV (6%) either way. Those are all in Si, SiGe, SiC or SiO₂, and no other material's, passivant's or step's energy was checked. r²SCAN's anharmonic X–H stretches were on average 2.6% from 12 measured ones, some of them on free surfaces. That failed our check, as it did no better between like cases than predicting no change. Against 10 measured levels of dangling bonds at Si and SiC under SiO₂, HSE06 was 0.58 eV off on average (28% of the gap). That failed our check, as it did no better between like cases than predicting no change. On Si its +1/0 levels were on average 0.31 eV too low (28%), and its 0/−1 levels 0.13 eV too high (12%). On SiC those of a C adatom over a second-layer C, which may not be the measured centre, were 2.01 eV too high (62%). Against 46 measured levels of main-group defects in bulk crystals, placed in the middle of such stacks' channels, HSE06 gave a value for 43, and was 0.13 eV off on average (7% of the gap). That missed our marks, but beat predicting no change between like cases. Against 24 measured levels of transition metals placed likewise, HSE06 was 0.18 eV off on average (13% of the gap). That passed our check. Against 9 measured levels in insulators, which are less surely assigned, HSE06 gave a value for 7, and was 0.54 eV off on average (8% of the insulator's calculated gap), mostly too low. That missed our marks, but beat predicting no change between like cases. Against 36 measured valence offsets at insulators, HSE06 was 0.73 eV off on average (36% of their size), mostly too low. That missed our marks, but beat predicting no change between like cases. HSE06's isotropic hyperfine couplings were a median of 22% from 9 measured ones. That missed our marks, but beat predicting no change between like cases. For HfO₂/SiO₂ on Si₀.₇₅Ge₀.₂₅(001), the HSE06 barrier for holes from amorphous HfO₂ into amorphous SiO₂, as a mean over its interfaces, is 0.54 eV (53%) under the median of 2 laboratories' measurements. "}], "members": [{"member": "0%: a dangling bond on Si, backed by two Si and one O, with Si", "note": "The stack was built round an H atom at this site, so a larger passivant may have less room than one that was there as the insulator grew.", "HSE06": -2.53, "HISS": -2.67, "r²SCAN": -2.7}, {"member": "25%: a dangling bond on Si, backed by two Ge and one O, with Si₀.₇₅Ge₀.₂₅", "note": "The stack was built round an H atom at this site, so a larger passivant may have less room than one that was there as the insulator grew.", "HSE06": -2.53, "HISS": -2.68, "r²SCAN": -2.71}], "agreement": {"margin": 0.05, "all methods": {"on_each_member's_sign": {"agree": 2, "disagree": 0}, "on_each_pair's_order": {"agree": 0, "disagree": 0, "too_close_to_tell": 1}}, "HISS against HSE06": {"on_each_member's_sign": {"agree": 2, "disagree": 0}, "on_each_pair's_order": {"agree": 0, "disagree": 0, "too_close_to_tell": 1}, "mean_difference": -0.145, "mean_absolute_difference_as_percent_of_the_mean_size": 5.7, "mean_absolute_difference_in_changes_between_members_as_percent_of_their_mean_size": null}, "r²SCAN against HSE06": {"on_each_member's_sign": {"agree": 2, "disagree": 0}, "on_each_pair's_order": {"agree": 0, "disagree": 0, "too_close_to_tell": 1}, "mean_difference": -0.175, "mean_absolute_difference_as_percent_of_the_mean_size": 6.9, "mean_absolute_difference_in_changes_between_members_as_percent_of_their_mean_size": null}}}]}